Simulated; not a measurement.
{"formula": "CrIr3", "space_group": "Pmmn", "property": "electric field gradients and quadrupole couplings", "method": {"name": "r²SCAN", "program": "dft", "known_error": "These runs use the DFT code's usual PAW data, as the ground state did."}, "notes": ["The gradients are for atoms at rest. Vzz is the tensor's principal value of largest size. A coupling is the size of eQVzz/h, for the isotope's tabulated quadrupole moment Q (Stone, IAEA, INDC(NDS)-0833, 2021). A site's number counts its element's sites in the structure's order.", "Spin–orbit coupling is left out, which can move the gradients at and beside Ir. In our tests it moved some heavy elements' by next to nothing, and Bi's in Bi₂Se₃ by over half.", "The gradients are those of the magnetic state, whose order, uneven filling of the orbitals or slight distortion can give a site a gradient or an asymmetry that the structure's symmetry forbids. Where it makes a site's atoms differ, the largest is given. An NQR line leaves out the hyperfine field of that order, which would split it.", "The remaining notes are on the crystal's structure and ground state.", "r²SCAN puts the magnetic metals Cr, Fe and Co too low in energy beside many of their compounds, so one that has been made can seem unstable, most of all where that element is among its competing phases.", "r²SCAN can give a metal moments that are too large, or that the real one lacks, and can choose the wrong order."], "caution": "Some of these results are doubtful; see the notes after them.", "values": {"sites": {"Cr": {"Vzz_1e21_V_per_m2": -0.18, "asymmetry": 0.23, "isotope": "53Cr", "quadrupole_coupling_size_MHz": 0.671, "highest_NQR_line_MHz": 0.338}, "Ir1": {"Vzz_1e21_V_per_m2": -6.3, "asymmetry": 0.17, "Vzz_axis": "along a", "isotope": "191Ir", "quadrupole_coupling_size_MHz": 124, "highest_NQR_line_MHz": 62.4}, "Ir2": {"Vzz_1e21_V_per_m2": -3.2, "asymmetry": 0.4, "Vzz_axis": "along a", "isotope": "191Ir", "quadrupole_coupling_size_MHz": 63.2, "highest_NQR_line_MHz": 32.4}}}, "structure": {"origin_choice": 2, "cell": {"a": 4.32, "b": 5.419, "c": 4.696}, "sites": [["Cr", "2a", 0.25, 0.25, 0.1665], ["Ir", "2b", 0.25, 0.75, 0.164], ["Ir", "4e", 0.25, 0.0012, 0.6687]], "relaxed_in": "r²SCAN", "starting_structure": "a calculated one from the Alexandria database"}, "ground_state": {"method": "r²SCAN", "program": "dft", "energy_above_hull_meV_per_atom": 66, "magnetic_order": "antiferromagnetic"}, "notes_on_the_results": {"notes": ["By Löwdin's projections in the DFT code, Ir1's d orbitals hold 7.85 electrons, and dxy + dx²−y² − (dxz + dyz)/2 − dz² is +0.01, with z along the axis of Vzz; Ir2's d orbitals hold 7.87 electrons, and dxy + dx²−y² − (dxz + dyz)/2 − dz² is +0.02, with z along the axis of Vzz. These counts move charge from anions to cations, so they compare only between sites with like neighbours, and to about 0.03 electron. A positive imbalance makes Vzz more positive, but uneven p orbitals, which aren't counted, often outweigh it.", "The gradient at Ir1 and Ir2 is less sure than the known error says.", "At Cr, a coarser mesh of k-points may change the gradient by up to a quarter, or by 0.04 × 10²¹ V/m² where it is small.", "The remaining notes are on the crystal's structure and ground state.", "The crystal lies 66 meV per atom above another structure of this formula, one from the Materials Project in space group Pm-3m."]}, "run_times": {"this_property": ["r²SCAN single point with electric field gradients (16 atoms, 880 k-points, spin-polarised): 1.9 min on 16 vCPUs (Intel Xeon).", "r²SCAN single point with electric field gradients on a coarser k-mesh as a check (16 atoms, 392 k-points, spin-polarised): 25 s on 16 vCPUs (Intel Xeon).", "r²SCAN single point (16 atoms, 392 k-points, spin-polarised): 34 s on 16 vCPUs (AMD EPYC).", "Together these used 46 vCPU-minutes."]}}